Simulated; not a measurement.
{"formula": "VO2F", "space_group": "Pnma", "property": "band gap", "method": {"name": "HSE06, without phonons or spin–orbit coupling, but for the values that name the coupling", "program": "dft"}, "notes": ["HSE06's band edges were sought on its k-mesh, at points where the ground state's bands lie at or near their edges, and where its own levels pointed to a narrower gap. So a place that symmetry doesn't fix is usually taken from those bands, and is only rough.", "Coordinates of k are in the reciprocal axes of the conventional cell."], "structure": {"cell": {"a": 12.562, "b": 3.554, "c": 4.208}, "sites": [["V", "4c", 0.0924, 0.25, 0.1109], ["O", "4c", 0.0927, 0.25, 0.484], ["O", "4c", 0.4373, 0.25, 0.5027], ["F", "4c", 0.2253, 0.25, 0.0048]], "relaxed_in": "r²SCAN+rVV10", "starting_structure": "a calculated one from the Materials Project"}, "values": {"band_gap_eV": 4.09, "gap_type": "indirect", "valence_top_at": "zone-boundary point k = (0, 0.5, 0.5)", "conduction_bottom_at": "Γ", "least_direct_gap_eV": 4.32, "least_direct_gap_at": "near k = (0, 0.41, 0.5)", "band_gap_with_spin_orbit_eV": 4.09}, "ground_state": {"method": "r²SCAN+rVV10", "program": "dft", "energy_above_hull_meV_per_atom": 8, "band_gap_eV": 2.75, "magnetic_order": "none"}, "notes_on_the_results": {"notes": ["Spin–orbit coupling doesn't change the gap in r²SCAN on this structure, and so is taken not to change HSE06's.", "The remaining notes are on the crystal's structure and ground state.", "Another structure of this formula, one from the Materials Project in space group Cc, lies 8 meV per atom below the crystal."], "on_the_method": {"known_error": "In our tests on 35 oxides of early transition metals to which it gave over 4 eV, HSE06's gap was always wider than the measured one, mostly an edge of absorption, by 1.0 eV on average."}}, "run_times": {"this_property": ["HSE06 single point with band energies (16 atoms, 64 k-points, bands at 3 k-points): 21 s on 16 vCPUs (AMD EPYC).", "r²SCAN single point, 2 runs (16 atoms): 8 s (48 k-points) and 17 s (224 k-points) on 4 vCPUs (AMD EPYC).", "r²SCAN single point with band energies (16 atoms, 48 k-points, bands at 97 k-points): 8 s on 16 vCPUs (AMD EPYC).", "r²SCAN single point with band energies, 2 runs (16 atoms, 48 k-points): 9 s (bands at 13 k-points) and 13 s (bands at 29 k-points) on 4 vCPUs (AMD EPYC).", "r²SCAN+SOC single point with band energies (16 atoms, 48 k-points, with a search for the band edges over many further k-points): 15 s on 16 vCPUs (AMD EPYC).", "Together these used 15 vCPU-minutes.", "Of these, the runs added for a study of the band edges with spin–orbit coupling (methods run: r²SCAN, r²SCAN+SOC) used 9.3 vCPU-minutes.", "A calculation may also rest on runs that weren't added for it."]}}